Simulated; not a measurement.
{"series": "The resistivity of Mg between the sites in conductors for wiring", "what_changes": "the conductor, and the site in a compound", "about": "These values are gathered from the members' own records, and the series may have further members that aren't given here. A pair of members is compared in the methods that have both. The methods disagree on it if two put it in opposite orders, each by more than any stated margin, and it's otherwise too close to tell if one is within that margin. Signs are counted likewise. A percentage is null where the mean size is within the margin. Agreement between methods doesn't show that they're right.", "quantities": [{"quantity": "the added resistivity in the dilute limit, in µΩ·cm per at.%, as a mean over directions", "methods_and_checks": ["The cold residual resistivity of a lone relaxed defect, by plane-wave PAW DFT, with no spin–orbit coupling. This method passed its lab check on elemental metals. The main method differed from the measured residual resistivities of 67 solutes and vacancies, in 12 elemental metals, by 30% on average, where our limit for passing is 35%. The 6 vacancies were off by a factor of 1.6 on average (5 too high), and the 12 solutes in cobalt by a factor of 1.6 on average (11 too low). The worst was a magnetic solute, too low by a factor of 4.9 in r²SCAN, but within a quarter in three other functionals. The main method differed from 6 less certain values, among them Ru's only two, by a factor of 2.3 on average. We found no measurement for Rh, Ir or a compound."], "members": [{"member": "CoSi2: Mg between the sites", "note": "The small cell's value is 23% lower, so the large one's may not have converged.", "r²SCAN": 2.07, "PBEsol": 1.98, "RPBE": 2.12, "LAK": 2.17}, {"member": "Ni2Al3: Mg between the sites", "r²SCAN": 2.09, "PBEsol": 1.92, "RPBE": 1.98, "LAK": 2.18}], "agreement": {"margin": 0.1, "all methods": {"on_each_member's_sign": {"agree": 2, "disagree": 0}, "on_each_pair's_order": {"agree": 0, "disagree": 0, "too_close_to_tell": 1}}, "PBEsol against r²SCAN": {"on_each_member's_sign": {"agree": 2, "disagree": 0}, "on_each_pair's_order": {"agree": 0, "disagree": 0, "too_close_to_tell": 1}, "mean_difference": -0.13, "mean_absolute_difference_as_percent_of_the_mean_size": 6.2, "mean_absolute_difference_in_changes_between_members_as_percent_of_their_mean_size": null}, "RPBE against r²SCAN": {"on_each_member's_sign": {"agree": 2, "disagree": 0}, "on_each_pair's_order": {"agree": 0, "disagree": 0, "too_close_to_tell": 1}, "mean_difference": -0.03, "mean_absolute_difference_as_percent_of_the_mean_size": 3.8, "mean_absolute_difference_in_changes_between_members_as_percent_of_their_mean_size": null}, "LAK against r²SCAN": {"on_each_member's_sign": {"agree": 2, "disagree": 0}, "on_each_pair's_order": {"agree": 0, "disagree": 0, "too_close_to_tell": 1}, "mean_difference": 0.095, "mean_absolute_difference_as_percent_of_the_mean_size": 4.6, "mean_absolute_difference_in_changes_between_members_as_percent_of_their_mean_size": null}}}]}